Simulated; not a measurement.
{"formula": "AsS", "space_group": "Pbcn", "property": "point defect", "of": {"defect": "As vacancy", "site": ["As", "8d", 0.1215, 0.1419, 0.202]}, "method": {"name": "DD-RSH-CAM supercell at one k-point, with the atoms held where r²SCAN+rVV10 left them after a search in PBEsol, and corrected for its size", "program": "VASP 6.6.1, with our DFT code for the band gap and the permittivities, and pydefect 0.10.1 for the correction"}, "notes": ["Charges from +3 to −3 were calculated, in a supercell of 128 atoms whose images lie 12.8 Å apart. There, at one mean-value k-point, away from Γ, VASP relaxed 24 defect structures with PBEsol, and then, with r²SCAN+rVV10, the best at each charge that the defect held. A relaxation stops, often at its first step in the second functional, once it is predicted to gain under 4 meV more in the first or 8 meV in the second, and that gain is counted. One that runs out of steps may have up to 50 meV left. The size correction (after Kumagai and Oba) uses a static permittivity of 8.9 to 16.7 by axis. Of three sites it is on the one that is lowest at a charge of +1, by 1.69 and 2.13 eV in PBEsol. Its other charges were started only there, and on another site its levels may differ. Of the four sites that As has, only three were calculated.", "VASP then ran DD-RSH-CAM on four of the defect's structures and on the perfect cell, with the atoms held. Those are the states that were stable in r²SCAN or might become so, and the hybrid hasn't tested any other charge. The valence-band top is the perfect cell's highest level, moved by r²SCAN's step from its k-point to the true top, and the gap of 1.3 eV is DD-RSH-CAM's by our DFT code. DD-RSH-CAM's share of exact exchange falls from 100% at short range to 11% at long range, which is the inverse of the crystal's electronic permittivity, and is half way between at 0.4 Å.", "Only the nearest neighbours are listed, so longer bonds may be left out."], "caution": "Some of these results are doubtful; see the notes after them.", "structure": {"cell": {"a": 7.481, "b": 10.343, "c": 18.463}, "sites": [["As", "8d", 0.1215, 0.1419, 0.202], ["As", "8d", 0.1283, 0.3723, 0.7936], ["As", "8d", 0.13, 0.0904, 0.9069], ["As", "8d", 0.1363, 0.393, 0.0338], ["S", "8d", 0.1124, 0.3903, 0.5431], ["S", "8d", 0.1161, 0.0672, 0.666], ["S", "8d", 0.1339, 0.1153, 0.4487], ["S", "8d", 0.1354, 0.4175, 0.3257]], "relaxed_in": "r²SCAN+rVV10", "starting_structure": "a calculated one from the Open Quantum Materials Database"}, "values": {"host_band_gap_eV": 1.27, "stable_charges": null, "transition_levels": [{"charges": "+1/-2", "above_valence_band_eV": null, "below_conduction_band_eV": null}]}, "ground_state": {"method": "r²SCAN+rVV10", "program": "our DFT code", "energy_above_hull_meV_per_atom": 24, "magnetic_order": "none"}, "notes_on_the_results": {"notes": ["The study in r²SCAN has these doubts. The closed shell at a charge of −1 came out unstable beside a stable open one, from whose structure it wasn't started. So a lower form or spin of it may have been missed, and its energy and levels aren't settled. That charge may be the lowest in mid-gap, so the energy there isn't settled. A separate search, for the crystal's doping limits, found this defect lower, with a formation energy at the valence-band top of 3.84 eV at a charge of −3, though perhaps on another site. So a stable charge or a level may be missing or wrong here. The hybrid ran only on its structures, so a level beside a charge of −1 isn't settled here either.", "As the Fermi level rises through the gap, the defect's charge seems to go from +1 to −2. (+1/−2) isn't settled, and came out 1.18 eV above the valence-band top and 0.09 eV below the conduction-band bottom. It takes more than one electron at once (negative U), and there the charge 0 lies 0.06 eV higher by a hydrogen-like estimate and −1 lies 0.26 eV higher.", "Counting from the valence-band top, the study from r²SCAN+rVV10's energies, in HSE06's gap of 1.2 eV, has (+1/−2) at 0.97 eV. That puts (+1/−2) 0.24 eV below HSE06's conduction-band bottom. Not all of that study's levels are settled.", "At a charge of +1, its nearest S (at first 2.26 Å away) moves about 0.6 Å inwards, and its 2 nearest As (at first 2.53 Å away) move by up to 0.9 Å outwards and 0.6 Å inwards, and 6 atoms have between them formed 3 As–S bonds of 2.27 to 2.58 Å. At a charge of −2, with one unpaired electron and 66% of the atoms' spin on one As, one As atom nearby moves 1.1 Å towards the site, and then has 2 S at 2.30 Å and 1 As at 2.64 Å, and 4 atoms have between them formed 1 As–S bond of 2.45 Å and 1 As–As bond of 2.64 Å.", "That near the conduction-band bottom, and at so high a charge, (+1/−2) may not lie in the gap at all, given the error of the correction for the cell's size.", "The remaining notes are on the crystal's structure and ground state.", "The crystal lies 24 meV per atom above another structure of this formula, a measured one (COD 4102905) in space group P2_1/c, made of separate As₄S₄ molecules.", "At its size, the gap in r²SCAN+rVV10 is typically 20 to 40% too narrow, by our tests, and can be under half the real one."], "on_the_method": {"known_error": "This sort of defect wasn't checked systematically, but donors' levels deeper than 0.1 eV were 0.4 eV from measured ones on average, and anion vacancies' 0.2 eV."}}, "run_times": {"this_property": ["Our DFT code, r²SCAN DFPT permittivity and Born charges with their ground state (64 atoms, 30 k-points, further k-points of its own for the field's response): 7.3 min on 16 vCPUs (AMD EPYC).", "Our DFT code, RPA@r²SCAN dielectric matrix at one q-point with its ground state (64 atoms, 2 k-points, 5,959 empty bands, 100 eV screening cutoff): 26 min on 16 vCPUs (AMD EPYC).", "Our DFT code, DD-RSH-CAM single point (64 atoms, 4 k-points): 7.8 min on 32 vCPUs (AMD EPYC).", "Our DFT code, DD-RSH-CAM's screened stand-in single point with band energies (64 atoms, 4 k-points, bands at 1 k-point): 7.1 min on 32 vCPUs (AMD EPYC).", "Our DFT code, r²SCAN single point, 2 runs (64 atoms): 16 s (8 k-points) and 33 s (30 k-points) on 16 vCPUs (AMD EPYC).", "Our DFT code, r²SCAN single point with band energies, 5 runs (64 atoms): from 25 s (24 k-points, bands at 4 k-points) to 57 s (24 k-points, bands at 36 k-points) on 16 vCPUs (AMD EPYC), summing to 2.8 min.", "Our DFT code, HSE06 single point with band energies (64 atoms, 4 k-points, bands at 1 k-point): 9.2 min on 32 vCPUs (AMD EPYC).", "Our DFT code, r²SCAN DFPT Γ-point phonons, permittivity and Born charges with their ground state (64 atoms, 30 k-points, further k-points of its own for the field's response): 17 min on 16 vCPUs (AMD EPYC).", "pydefect, finite-size charge corrections, 29 runs: 2 to 3 s each on 4 vCPUs (AMD EPYC), summing to 68 s.", "Its runs, timed or not, include those on the perfect crystal, and the semilocal search for the defect's structures."]}}